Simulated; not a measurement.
{"formula": "Zr3O3N2", "space_group": "Cm", "property": "point defect", "of": {"defect": "C on N's site", "site": ["N", "2a", 0.0934, 0, 0.1785]}, "method": {"name": "r²SCAN supercell at one k-point, searched from several starting structures in PBEsol, relaxed in VASP, given its energies by single points in our DFT code, corrected for its size, and set against HSE06's band edges", "program": "VASP 6.6.1 for the supercells' structures, with our DFT code for their energies, our DFT code for the band edges and the permittivity, and pydefect 0.10.1 for the correction", "known_error": "Twenty-four acceptors' levels were 0.26 eV from measured ones on average, and mostly too deep; formation energies were 0.5 eV off for Schottky and Frenkel pairs, nearly all in halides, and a like calculation of neutral oxygen vacancies was 0.8 eV off. All those tests but the oxygen vacancies' had VASP's energies for the supercells, and not our DFT code's. The cells weren't relaxed again in our DFT code, which would usually change the energies only slightly. A capture's relaxation and emission peak are more sensitive to that."}, "notes": ["No charge more positive than +3 was calculated, though it may reach one, so a level may be missing, and the formation energy too high. Only the nearest neighbours are listed, so longer bonds may be left out. HSE06 often makes so wide a gap too narrow, by a few tenths of an eV or, in the widest, by over 2 eV, so levels may lie further from one edge or both than is given, and one just inside the true gap may be missed. The edges' error also passes into the formation energies of charged states, and of those with a shallow or localised carrier.", "The remaining notes are on the crystal's structure and ground state.", "The gap in r²SCAN is typically 20 to 30% too narrow, by our tests."], "values": {"host_band_gap_eV": 3.88, "stable_charges": [3, -1], "further_charges_may_be_stable": true, "transition_levels": [{"charges": "+3/-1", "above_valence_band_eV": 1.62, "below_conduction_band_eV": 2.26}], "formation_energy_with_fermi_level_at_valence_band_top_eV": {"+3": -1.82, "+2": -0.03, "+1": null, "0": 3.38, "-1": 4.66}, "formation_energy_with_fermi_level_in_mid_gap_eV": 2.72, "growth_for_these_energies": {"favours_the_defect": "most", "chemical_potentials_from_elements_at_0_K_eV": {"C": 0.0, "N": -1.1}, "in_equilibrium_with": ["elemental C", "solid ZrO₂ from the Materials Project", "solid Zr₂ON₂ from the Materials Project", "solid ZrN from our own calculations"]}, "capture_of_a_carrier": {"charge_before": 0, "captures": "electron", "zero_phonon_line_eV": 2.61, "relaxation_energy_eV": 0.68, "mean_phonon_energy_meV": 59, "huang_rhys_factor": null, "classical_barrier_to_nonradiative_capture_eV": null, "emission_peak_if_radiative_eV": 1.93, "emission_width_at_300_K_eV": 0.52}}, "structure": {"cell": {"a": 10.599, "b": 4.053, "c": 10.655, "beta": 90.39}, "sites": [["Zr", "2a", 0, 0, 0], ["Zr", "2a", 0.0025, 0, 0.3707], ["Zr", "2a", 0.0473, 0, 0.6823], ["Zr", "2a", 0.665, 0, 0.1903], ["Zr", "2a", 0.7147, 0, 0.4939], ["Zr", "2a", 0.7173, 0, 0.8711], ["O", "2a", 0.5504, 0, 0.0058], ["O", "2a", 0.6104, 0, 0.6866], ["O", "2a", 0.8093, 0, 0.046], ["O", "2a", 0.8124, 0, 0.3187], ["O", "2a", 0.8975, 0, 0.8155], ["O", "2a", 0.9018, 0, 0.5503], ["N", "2a", 0.0934, 0, 0.1785], ["N", "2a", 0.1531, 0, 0.8607], ["N", "2a", 0.1578, 0, 0.516], ["N", "2a", 0.5596, 0, 0.3595]], "relaxed_in": "r²SCAN", "starting_structure": "a calculated one from the Materials Project"}, "ground_state": {"method": "r²SCAN", "program": "our DFT code", "energy_above_hull_meV_per_atom": 3, "magnetic_order": "none"}, "notes_on_the_results": {"notes": ["Charges from +3 to −1 were calculated, in a supercell of 80 atoms whose images lie 10.6 Å apart. There, at one mean-value k-point, away from Γ, VASP relaxed 17 defect structures with PBEsol, and then, with r²SCAN, the best at each charge that the defect held. A relaxation stops, often at its first step in the second functional, once it is predicted to gain under 4 meV more in the first or 8 meV in the second, and that gain is counted. One that runs out of steps may have up to 50 meV left. The size correction (after Kumagai and Oba) uses a static permittivity of 13 to 25 by axis. Of three sites it is on the one that is lowest at a charge of −1, by 0.03 and 0.21 eV in PBEsol. Its other charges were started only there, and on another site its levels may differ. Of the four sites that N has, only three were calculated.", "Aligned by the mean electrostatic potential, HSE06's valence-band top lies 0.50 eV below r²SCAN's, and its conduction-band bottom 0.30 eV above r²SCAN's, whose gap is 3.08 eV with the supercell's settings. Unless it is said below, a deep level stays put while those edges move, so its depth changes by that edge's shift.", "The formation energies and levels are from single points in our DFT code with r²SCAN, at the same k-point, on the structures that VASP relaxed: the perfect cell's and the defect's at charges of +3, +2, +1, 0 and −1, and also as the trapped hole distorts it. The elements' energies are our DFT code's too, as the chemical potentials are. The structures, the spins, the orbitals that decide which states count and the relaxation that follows a capture are VASP's. So are r²SCAN's own gap and band edges above.", "The level (+3/−1) takes more than one electron at once, but a charge between may be stable, so a negative U isn't shown.", "At a charge of −1, it has 4 Zr at 2.13 to 2.23 Å, where N had 4 Zr at 2.14 to 2.27 Å. At a charge of +3, it has 1 N at 1.32 Å and 2 Zr at 2.23 to 2.32 Å, where N had 4 Zr at 2.14 to 2.27 Å (of which 2 Zr are now 2.49 to 2.83 Å away), and lies 0.6 Å off the site, and one N atom has moved 0.9 Å towards the defect's site.", "These energies put the crystal 3 meV per atom above its competing phases of other formulas, which is within the functional's error, so it is taken as level with them, which narrows the chemical potentials' range or fixes them.", "At a charge of 0 the defect can capture an electron from the conduction-band bottom, which frees 2.61 eV. The atoms then move, by 1.7 amu^½ Å in mass-weighted distance, and give 0.68 eV to phonons, so the emission peaks at 1.93 eV. Of that relaxation, 0.24 eV is the correction for the cell's size, mostly for the ions' polarisation beyond it. The motion and its forces are only those within the cell. By the forces that set off that motion, the phonons' mean energy is 59 meV. That makes the band 0.47 eV wide at half its height in the cold, and 0.52 eV at 300 K. The classical barrier to capture and the Huang–Rhys factor are too sensitive to the small forces that were left on the initial structure to be given. Any error in HSE06's gap passes into these energies. This capture is at the level (0/−1), 1.27 eV above the valence-band top and 2.61 eV below the conduction-band bottom. That isn't among the levels above, since the state at a charge of 0 misses being stable by 0.35 eV where it comes nearest. In that state, with one unpaired electron and 58% of the atoms' spin on one C, it has 4 Zr at 2.21 to 2.33 Å, where N had 4 Zr at 2.14 to 2.27 Å. Stiff modes rule the phonons' mean energy, so a Huang–Rhys factor made from it would be a lower bound. In our tests in GaN, this method's emission peaks were 0.15 to 0.9 eV too low.", "N₂ and O₂ are taken as no richer than at 1000 K and 1 bar, and all else is at 0 K. With the Fermi level near enough to the valence-band top its energy is below zero, so it would form until it had pushed the Fermi level back.", "With two or more holes, this defect may have a lower structure than the search found, since the atoms around it can then bond or move in more ways than were tried. So the values that this is likeliest to change aren't given, and the others are for the structures that were found."]}, "run_times": {"this_property": ["Our DFT code, r²SCAN single point (16 atoms, 48 k-points): 8 s on 4 vCPUs (AMD EPYC).", "Our DFT code, HSE06 single point with band energies (16 atoms, 24 k-points, bands at 4 k-points): 72 s on 16 vCPUs (AMD EPYC).", "Our DFT code, r²SCAN single point with band energies (16 atoms, 98 k-points, bands at 4 k-points): 15 s on 4 vCPUs (AMD EPYC).", "Our DFT code, r²SCAN DFPT Γ-point phonons, permittivity and Born charges with their ground state (16 atoms, 48 k-points, further k-points of its own for the field's response): 48 s on 16 vCPUs (AMD EPYC).", "pydefect, finite-size charge corrections, 26 runs: 2 to 5 s each on 4 vCPUs, summing to 82 s.", "Our DFT code, r²SCAN single point, 7 runs (80 atoms, 1 k-point): from 15 s to 90 s (spin-polarised) on 4 vCPUs (Intel Xeon), summing to 5.7 min.", "Our DFT code, r²SCAN single point with band energies (16 atoms, 98 k-points, bands at 15 k-points): 26 s on 4 vCPUs (Intel Xeon).", "Its runs, timed or not, include those on the perfect crystal, and any on an element, but not those behind its hull of competing phases."]}}